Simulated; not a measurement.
{"formula": "V8W", "space_group": "I4/mmm", "property": "electric field gradients and quadrupole couplings", "method": {"name": "r²SCAN", "program": "dft", "known_error": "In our tests on 74 crystals, none a known magnet or with a U, 83 quadrupole couplings lay typically 10% from the measured ones, but small ones can be far off, and in four salts with nearly degenerate d orbitals Fe's Mössbauer splittings were mostly 1.6 to 3 times too large."}, "notes": ["The gradients are for atoms at rest. Vzz is the tensor's principal value of largest size. A coupling is the size of eQVzz/h, for the isotope's tabulated quadrupole moment Q (Stone, IAEA, INDC(NDS)-0833, 2021). A site's number counts its element's sites in the structure's order.", "Spin–orbit coupling is left out, which can move the gradients at and beside W. In our tests it moved some heavy elements' by next to nothing, and Bi's in Bi₂Se₃ by over half.", "We haven't compared a gradient at W with measurement, so the known error doesn't cover it."], "caution": "Some of these results are doubtful; see the notes after them.", "structure": {"cell": {"a": 9.038, "c": 3.015}, "sites": [["V", "8h", 0.3315, 0.3315, 0], ["V", "8i", 0.3356, 0, 0], ["W", "2a", 0, 0, 0]], "relaxed_in": "r²SCAN", "starting_structure": "a calculated one from the Alexandria database"}, "values": {"sites": {"V1": {"Vzz_1e21_V_per_m2": 1.13, "asymmetry": 0.96, "isotope": "51V", "quadrupole_coupling_size_MHz": 1.42, "highest_NQR_line_MHz": 0.274}, "V2": {"Vzz_1e21_V_per_m2": 0.71, "asymmetry": 0.65, "isotope": "51V", "quadrupole_coupling_size_MHz": 0.898, "highest_NQR_line_MHz": 0.184}, "W": {"Vzz_1e21_V_per_m2": -3.27, "asymmetry": 0.63}}}, "ground_state": {"method": "r²SCAN", "program": "dft", "energy_above_hull_meV_per_atom": 8, "magnetic_order": "antiferromagnetic", "kind_of_order_is_decided_in_this_method": false}, "notes_on_the_results": {"notes": ["At V1, a coarser mesh of k-points changes the gradient by 5%.", "At V2, a coarser mesh of k-points changes the gradient by 6%.", "By Löwdin's projections, V1's d orbitals hold 4.02 electrons, and dxy + dx²−y² − (dxz + dyz)/2 − dz² is +0.04, with z along the axis of Vzz; V2's d orbitals hold 4.01 electrons, and dxy + dx²−y² − (dxz + dyz)/2 − dz² is +0.01, with z along the axis of Vzz. These counts move charge from anions to cations, so they compare only between sites with like neighbours, and to about 0.03 electron. A positive imbalance makes Vzz more positive, but uneven p orbitals, which aren't counted, often outweigh it.", "At W, a coarser mesh of k-points may change the gradient by up to a quarter, or by 0.04 × 10²¹ V/m² where it is small.", "The gradients are those of the magnetic state, whose order, uneven filling of the orbitals or slight distortion can give a site a gradient or an asymmetry that the structure's symmetry forbids. Where it makes a site's atoms differ, the largest is given. Vzz runs from ±0.83 to 1.13 at V1 and from +0.32 to +0.71 at V2. An NQR line leaves out the hyperfine field of that order, which would split it.", "Where the asymmetry is near 1, Vzz's sign and axis say little.", "The remaining notes are on the crystal's structure and ground state.", "The magnetic order is undecided, since the lowest states are too close to rank with confidence. DFT often gives a metal weak moments that the real one lacks, so this one's may not be real.", "In its magnetic order, a distortion strains the crystal by up to 0.8%, which is averaged out in the structure that is given."]}, "run_times": {"this_property": ["r²SCAN single point with electric field gradients (18 atoms, 768 k-points, spin-polarised): 45 min on 32 vCPUs (Intel Xeon).", "r²SCAN single point with electric field gradients (18 atoms, 384 k-points, spin-polarised): 5.8 min on 16 vCPUs (AMD EPYC).", "r²SCAN single point (18 atoms, 384 k-points, spin-polarised): 6.7 min on 16 vCPUs (AMD EPYC).", "Together these used 28 vCPU-hours."]}}